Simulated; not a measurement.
{"formula": "C19H14F2O5", "space_group": "P-1", "property": "electric field gradients and quadrupole couplings", "method": {"name": "r²SCAN+rVV10", "program": "dft", "known_error": "In our tests on 74 crystals, 83 quadrupole couplings of various elements lay typically 10% from the measured ones, and within 25% four times in five, though small ones can be far off."}, "notes": ["The gradients are for atoms at rest. Vzz is the tensor's principal value of largest size. A coupling is the size of eQVzz/h, for the isotope's tabulated quadrupole moment Q (Stone, IAEA, INDC(NDS)-0833, 2021). A site's number counts its element's sites in the structure's order.", "Our tests had no ²H. Where water or a CH₃, NH₃ or NH₄ group turns, a measured coupling is an average, and can be far smaller.", "The remaining notes are on the crystal's structure and ground state.", "In a crystal of molecules, the gap in r²SCAN+rVV10 was typically 35 to 45% narrower than by G₀W₀ in our tests."], "caution": "Some of these results are doubtful; see the notes after them.", "structure": {"cell": {"a": 7.231, "b": 7.106, "c": 15.838, "alpha": 80.6, "beta": 90.21, "gamma": 71.02}, "sites": [["C", "2i", 0.0128, -0.005, 0.317], ["C", "2i", 0.0014, 0.829, 0.7406], ["C", "2i", 0.0193, 0.7205, 0.0794], ["C", "2i", 0.0275, 0.2186, 0.0952], ["C", "2i", 0.0923, 0.9956, 0.6097], ["C", "2i", 0.1098, 0.1573, 0.182], ["C", "2i", 0.127, 0.6437, 0.7247], ["C", "2i", 0.1697, 0.1827, 0.9542], ["C", "2i", 0.1647, 0.6832, 0.9416], ["C", "2i", 0.185, 0.1582, 0.0432], ["C", "2i", 0.1798, 0.6537, 0.0292], ["C", "2i", 0.213, 0.8102, 0.5929], ["C", "2i", 0.2222, 0.4669, 0.4229], ["C", "2i", 0.2311, 0.6344, 0.651], ["C", "2i", 0.2906, 0.5908, 0.1659], ["C", "2i", 0.2892, 0.2426, 0.4245], ["C", "2i", 0.3077, 0.0719, 0.1759], ["C", "2i", 0.4333, 0.0167, 0.3312], ["C", "2i", 0.4806, 0.0049, 0.2371], ["H", "2i", 0.1046, 0.8506, 0.3032], ["H", "2i", 0.0788, 0.1338, 0.5656], ["H", "2i", 0.1004, 0.5441, 0.3752], ["H", "2i", 0.1382, 0.5067, 0.769], ["H", "2i", 0.1728, 0.4974, 0.4859], ["H", "2i", 0.1701, 0.1802, 0.4346], ["H", "2i", 0.2938, 0.1319, 0.9161], ["H", "2i", 0.2907, 0.6327, 0.9043], ["H", "2i", 0.2916, 0.8032, 0.5346], ["H", "2i", 0.3255, 0.4887, 0.6391], ["H", "2i", 0.341, 0.5284, 0.4087], ["H", "2i", 0.3452, 0.4519, 0.2126], ["H", "2i", 0.3462, 0.7082, 0.181], ["H", "2i", 0.4082, 0.1611, 0.4727], ["O", "2i", 0.0804, 0.6655, 0.164], ["O", "2i", 0.3438, 0.5508, 0.0824], ["O", "2i", 0.3588, 0.2073, 0.3403], ["O", "2i", 0.3561, 0.0699, 0.0921], ["O", "2i", 0.4626, 0.8694, 0.3862], ["F", "2i", 0.4001, 0.8811, 0.7864], ["F", "2i", 0.4044, 0.1897, 0.7662]], "relaxed_in": "r²SCAN+rVV10", "starting_structure": "a measured one from the Crystallography Open Database"}, "values": {"sites": {"C1": {"Vzz_1e21_V_per_m2": 2.81, "asymmetry": 0.17}, "C2": {"Vzz_1e21_V_per_m2": 2.35, "asymmetry": 0.66}, "C3": {"Vzz_1e21_V_per_m2": -3.28, "asymmetry": 0.54}, "C4": {"Vzz_1e21_V_per_m2": 1.33, "asymmetry": 0.56}, "C5": {"Vzz_1e21_V_per_m2": 2.89, "asymmetry": 0.18}, "C6": {"Vzz_1e21_V_per_m2": 1.78, "asymmetry": 0.07}, "C7": {"Vzz_1e21_V_per_m2": 3.04, "asymmetry": 0.12}, "C8": {"Vzz_1e21_V_per_m2": 1.25, "asymmetry": 0.53}, "C9": {"Vzz_1e21_V_per_m2": 1.61, "asymmetry": 0.42}, "C10": {"Vzz_1e21_V_per_m2": -3.29, "asymmetry": 0.8}, "C11": {"Vzz_1e21_V_per_m2": -3.15, "asymmetry": 0.76}, "C12": {"Vzz_1e21_V_per_m2": 2.94, "asymmetry": 0.14}, "C13": {"Vzz_1e21_V_per_m2": 0.71, "asymmetry": 0.26}, "C14": {"Vzz_1e21_V_per_m2": 3.12, "asymmetry": 0.04}, "C15": {"Vzz_1e21_V_per_m2": -4.77, "asymmetry": 0.96}, "C16": {"Vzz_1e21_V_per_m2": 5.38, "asymmetry": 0.12}, "C17": {"Vzz_1e21_V_per_m2": 3.56, "asymmetry": 0.06}, "C18": {"Vzz_1e21_V_per_m2": 3.14, "asymmetry": 0.85}, "C19": {"Vzz_1e21_V_per_m2": -4.62, "asymmetry": 0.64}, "H1": {"Vzz_1e21_V_per_m2": 2.9, "asymmetry": 0.08, "isotope": "2H", "quadrupole_coupling_size_MHz": 0.201, "highest_NQR_line_MHz": 0.154}, "H2": {"Vzz_1e21_V_per_m2": 2.93, "asymmetry": 0.07, "isotope": "2H", "quadrupole_coupling_size_MHz": 0.202, "highest_NQR_line_MHz": 0.155}, "H3": {"Vzz_1e21_V_per_m2": 2.78, "asymmetry": 0.03, "isotope": "2H", "quadrupole_coupling_size_MHz": 0.192, "highest_NQR_line_MHz": 0.145}, "H4": {"Vzz_1e21_V_per_m2": 2.85, "asymmetry": 0.06, "isotope": "2H", "quadrupole_coupling_size_MHz": 0.197, "highest_NQR_line_MHz": 0.151}, "H5": {"Vzz_1e21_V_per_m2": 2.8, "asymmetry": 0.03, "isotope": "2H", "quadrupole_coupling_size_MHz": 0.193, "highest_NQR_line_MHz": 0.146}, "H6": {"Vzz_1e21_V_per_m2": 2.66, "asymmetry": 0.09, "isotope": "2H", "quadrupole_coupling_size_MHz": 0.184, "highest_NQR_line_MHz": 0.142}, "H7": {"Vzz_1e21_V_per_m2": 2.93, "asymmetry": 0.07, "isotope": "2H", "quadrupole_coupling_size_MHz": 0.203, "highest_NQR_line_MHz": 0.156}, "H8": {"Vzz_1e21_V_per_m2": 2.92, "asymmetry": 0.06, "isotope": "2H", "quadrupole_coupling_size_MHz": 0.202, "highest_NQR_line_MHz": 0.154}, "H9": {"Vzz_1e21_V_per_m2": 2.82, "asymmetry": 0.06, "isotope": "2H", "quadrupole_coupling_size_MHz": 0.195, "highest_NQR_line_MHz": 0.149}, "H10": {"Vzz_1e21_V_per_m2": 2.8, "asymmetry": 0.05, "isotope": "2H", "quadrupole_coupling_size_MHz": 0.193, "highest_NQR_line_MHz": 0.148}, "H11": {"Vzz_1e21_V_per_m2": 2.77, "asymmetry": 0.03, "isotope": "2H", "quadrupole_coupling_size_MHz": 0.191, "highest_NQR_line_MHz": 0.145}, "H12": {"Vzz_1e21_V_per_m2": 2.64, "asymmetry": 0.05, "isotope": "2H", "quadrupole_coupling_size_MHz": 0.182, "highest_NQR_line_MHz": 0.139}, "H13": {"Vzz_1e21_V_per_m2": 2.59, "asymmetry": 0.05, "isotope": "2H", "quadrupole_coupling_size_MHz": 0.179, "highest_NQR_line_MHz": 0.136}, "H14": {"Vzz_1e21_V_per_m2": 2.67, "asymmetry": 0.07, "isotope": "2H", "quadrupole_coupling_size_MHz": 0.184, "highest_NQR_line_MHz": 0.142}, "O1": {"Vzz_1e21_V_per_m2": 16.7, "asymmetry": 0.92, "Vzz_axis": "at 38° to its shortest bond (to C)", "isotope": "17O", "quadrupole_coupling_size_MHz": 10.3, "highest_NQR_line_MHz": 2.77}, "O2": {"Vzz_1e21_V_per_m2": 17.2, "asymmetry": 0.97, "Vzz_axis": "at 38° to its shortest bond (to C)", "isotope": "17O", "quadrupole_coupling_size_MHz": 10.6, "highest_NQR_line_MHz": 2.82}, "O3": {"Vzz_1e21_V_per_m2": 14.8, "asymmetry": 0.35, "Vzz_axis": "at 32° to its shortest bond (to C)", "isotope": "17O", "quadrupole_coupling_size_MHz": 9.14, "highest_NQR_line_MHz": 2.68}, "O4": {"Vzz_1e21_V_per_m2": 14.8, "asymmetry": 0.41, "Vzz_axis": "at 38° to its shortest bond (to C)", "isotope": "17O", "quadrupole_coupling_size_MHz": 9.15, "highest_NQR_line_MHz": 2.66}, "O5": {"Vzz_1e21_V_per_m2": -15.0, "asymmetry": 0.07, "Vzz_axis": "at 90° to its shortest bond (to C)", "isotope": "17O", "quadrupole_coupling_size_MHz": 9.29, "highest_NQR_line_MHz": 2.78}, "F1": {"Vzz_1e21_V_per_m2": 28.5, "asymmetry": 0.08}, "F2": {"Vzz_1e21_V_per_m2": 27.9, "asymmetry": 0.07}}}, "ground_state": {"method": "r²SCAN+rVV10", "program": "dft", "energy_above_hull_meV_per_atom": 286, "magnetic_order": "none"}, "notes_on_the_results": {"notes": ["By Löwdin's projections, O1's p orbital along the axis of Vzz holds 1.26 electrons, and the two across it 1.72 each on average; O2's p orbital along the axis of Vzz holds 1.25 electrons, and the two across it 1.72 each on average; O5's p orbital along the axis of Vzz holds 1.81 electrons, and the two across it 1.47 each on average. These counts move charge from anions to cations, so they compare only between sites with like neighbours, and to about 0.03 electron. In our tests such counts followed large changes of a gradient, but not always those of about 10%.", "Where the asymmetry is near 1, Vzz's sign and axis say little.", "The remaining notes are on the crystal's structure and ground state.", "Its volume ends 8% smaller than in the measured structure from which it began. The calculation leaves out thermal and zero-point expansion."]}, "run_times": {"this_property": ["r²SCAN+rVV10 single point with electric field gradients (80 atoms, 60 k-points): 18 s on 16 vCPUs (AMD EPYC).", "r²SCAN+rVV10 single point (80 atoms, 60 k-points): 71 s on 16 vCPUs (Intel Xeon).", "Together these used 24 vCPU-minutes."]}}